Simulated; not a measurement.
{"formula": "CaY4S7", "space_group": "Cm", "property": "electric field gradients and quadrupole couplings", "method": {"name": "r²SCAN", "program": "dft", "known_error": "In our tests on 74 crystals, 83 quadrupole couplings of various elements lay typically 10% from the measured ones, and within 25% four times in five, though small ones can be far off."}, "notes": ["The gradients are for atoms at rest. Vzz is the tensor's principal value of largest size. A coupling is the size of eQVzz/h, for the isotope's tabulated quadrupole moment Q (Stone, IAEA, INDC(NDS)-0833, 2021). A site's number counts its element's sites in the structure's order.", "The remaining notes are on the crystal's structure and ground state.", "The gap in r²SCAN is typically 20 to 30% too narrow, by our tests."], "caution": "Some of these results are doubtful; see the notes after them.", "structure": {"cell": {"a": 12.869, "b": 3.837, "c": 11.657, "beta": 104.87}, "sites": [["Ca", "2a", 0, 0, 0], ["Y", "2a", 0.1199, 0, 0.4189], ["Y", "2a", 0.2278, 0, 0.8439], ["Y", "2a", 0.4252, 0, 0.6193], ["Y", "2a", 0.8138, 0, 0.2283], ["S", "2a", 0.0755, 0, 0.632], ["S", "2a", 0.1613, 0, 0.2073], ["S", "2a", 0.3682, 0, 0.0683], ["S", "2a", 0.4616, 0, 0.3711], ["S", "2a", 0.6067, 0, 0.9023], ["S", "2a", 0.7786, 0, 0.4724], ["S", "2a", 0.8505, 0, 0.7697]], "relaxed_in": "r²SCAN", "starting_structure": "a calculated one from the Alexandria database"}, "values": {"sites": {"Ca": {"Vzz_1e21_V_per_m2": -0.26, "asymmetry": 0.36, "isotope": "43Ca", "quadrupole_coupling_size_MHz": 0.252, "highest_NQR_line_MHz": 0.053}, "Y1": {"Vzz_1e21_V_per_m2": -5.77, "asymmetry": 0.08}, "Y2": {"Vzz_1e21_V_per_m2": 1.27, "asymmetry": 0.0}, "Y3": {"Vzz_1e21_V_per_m2": 5.72, "asymmetry": 0.78}, "Y4": {"Vzz_1e21_V_per_m2": -5.31, "asymmetry": 0.89}, "S1": {"Vzz_1e21_V_per_m2": 2.2, "asymmetry": 0.88, "Vzz_axis": "at 74° to its shortest bond (to Y)", "isotope": "33S", "quadrupole_coupling_size_MHz": 3.69, "highest_NQR_line_MHz": 2.07}, "S2": {"Vzz_1e21_V_per_m2": -2.29, "asymmetry": 0.55, "Vzz_axis": "along c (towards a neighbouring Y)", "isotope": "33S", "quadrupole_coupling_size_MHz": 3.84, "highest_NQR_line_MHz": 2.01}, "S3": {"Vzz_1e21_V_per_m2": -2.6, "asymmetry": 0.12, "Vzz_axis": "at 40° to its shortest bond (to Y)", "isotope": "33S", "quadrupole_coupling_size_MHz": 4.36, "highest_NQR_line_MHz": 2.19}, "S4": {"Vzz_1e21_V_per_m2": -1.86, "asymmetry": 0.1, "Vzz_axis": "at 75° to its shortest bond (to Y)", "isotope": "33S", "quadrupole_coupling_size_MHz": 3.13, "highest_NQR_line_MHz": 1.57}, "S5": {"Vzz_1e21_V_per_m2": 0.56, "asymmetry": 0.84, "Vzz_axis": "at 67° to its shortest bond (to Y)", "isotope": "33S", "quadrupole_coupling_size_MHz": 0.944, "highest_NQR_line_MHz": 0.524}, "S6": {"Vzz_1e21_V_per_m2": -2.23, "asymmetry": 0.03, "Vzz_axis": "at 75° to its shortest bond (to Y)", "isotope": "33S", "quadrupole_coupling_size_MHz": 3.74, "highest_NQR_line_MHz": 1.87}, "S7": {"Vzz_1e21_V_per_m2": -3.6, "asymmetry": 0.06, "Vzz_axis": "at 75° to its shortest bond (to Y)", "isotope": "33S", "quadrupole_coupling_size_MHz": 6.04, "highest_NQR_line_MHz": 3.02}}}, "ground_state": {"method": "r²SCAN", "program": "dft", "energy_above_hull_meV_per_atom": 27, "magnetic_order": "none"}, "notes_on_the_results": {"notes": ["By Löwdin's projections, S2's p orbital along the axis of Vzz holds 1.64 electrons, and the two across it 1.60 each on average; S3's p orbital along the axis of Vzz holds 1.67 electrons, and the two across it 1.61 each on average; S7's p orbital along the axis of Vzz holds 1.68 electrons, and the two across it 1.60 each on average. These counts move charge from anions to cations, so they compare only between sites with like neighbours, and to about 0.03 electron. In our tests an imbalance of under 0.2 electron followed the gradient poorly.", "Where the asymmetry is near 1, Vzz's sign and axis say little."]}, "run_times": {"this_property": ["r²SCAN single point with electric field gradients (12 atoms, 150 k-points): 31 s on 4 vCPUs (AMD EPYC).", "r²SCAN single point (12 atoms, 150 k-points): 42 s on 4 vCPUs (AMD EPYC).", "Together these used 4.9 vCPU-minutes."]}}